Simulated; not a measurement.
{"formula": "TlPt2S3", "space_group": "R-3m", "property": "relaxed structure and formation energy", "method": {"name": "r²SCAN+rVV10", "program": "our DFT code"}, "notes": ["A learned potential took the relaxation's first steps, and DFT finished it. No distortion of lower symmetry was looked for, except any that an order of spins or orbitals brings, so the crystal may be unstable against one.", "The values with spin–orbit coupling rest on a further run, with no atom moved. All the others leave it out. In our tests on six compounds, our DFT code and VASP differed by 0.01 eV per atom on average in the coupling's effect on the formation energy.", "The hull is built from a list of measured and predicted phases of these elements, in the same method. Most of those were relaxed by a learned potential and then loosely by DFT, which in a few left the potential's cell as it was.", "In our tests the cohesive energies of 22 transition metals missed by 0.4 eV per atom on average, and a compound carries its elements' errors in proportion.", "Without spin–orbit coupling, which lowers free atoms of Tl, Pb, Bi and Po, the cohesive energy is too high.", "A label such as Pt1 counts that element's sites, in the structure's order.", "The formation energy is relative to hcp Tl, fcc Pt and orthorhombic S₈.", "The gap in r²SCAN+rVV10 is typically 20 to 30% too narrow, by our tests.", "With spin–orbit coupling a gap in r²SCAN+rVV10 is usually too narrow, so it needn't be nearer the real one than the gap without."], "values": {"formation_energy_eV_per_atom": -0.52, "energy_above_hull_meV_per_atom": 6, "cohesive_energy_eV_per_atom": 4.49, "band_gap_eV": 1.23, "gap_is_direct": false, "least_direct_gap_eV": 1.27, "density_g_per_cm3": 8.76, "volume_Å3_per_atom": 21.81, "magnetic_order": "none", "formation_energy_with_spin_orbit_eV_per_atom": -0.488, "band_gap_with_spin_orbit_eV": 0.95, "least_direct_gap_with_spin_orbit_eV": 0.95, "dimensions_of_bonding": 3, "is_polar": false, "nearest_neighbours_Å": {"Pt–S": 2.35, "Tl–Pt": 3.05}, "neighbours": {"Tl": "3 Pt at 3.05 Å and 3 S at 3.32 Å [6 more S at 3.69 Å]", "Pt1": "6 S at 2.40 Å [PtS₆ octahedron, angles 83 to 97°]", "Pt2": "4 S at 2.35 Å and 2 Tl at 3.05 Å [PtS₄ square, angles 85 to 95°]", "S": "3 Pt (2 at 2.35 and 1 at 2.40 Å) and 1 Tl at 3.32 Å"}, "shortest_distances_of_other_pairs_Å": {"Pt–Pt": 3.53}, "lowest_mixture_of_other_formulas": [{"formula": "Tl2Pt5S6", "space_group": "P2_1/c", "share_of_atoms": 0.65, "formation_energy_eV_per_atom": -0.521, "structure_is_from": "the Materials Project"}, {"formula": "PtS2", "space_group": "P-3m1", "share_of_atoms": 0.25, "formation_energy_eV_per_atom": -0.444, "structure_is_from": "the Materials Project"}, {"formula": "Tl2S", "space_group": "P3", "share_of_atoms": 0.1, "formation_energy_eV_per_atom": -0.418, "structure_is_from": "the Materials Project"}], "energy_above_that_mixture_meV_per_atom": -28}, "structure": {"cell": {"a": 7.066, "c": 18.163}, "sites": [["Tl", "6c", 0, 0, 0.2083], ["Pt", "3a", 0, 0, 0], ["Pt", "9e", 0.5, 0, 0], ["S", "18h", 0.1635, 0.8365, 0.601]], "relaxed_in": "r²SCAN+rVV10", "before_relaxation": {"source": "a calculated one from the Alexandria database", "space_group": "R-3m", "cell": {"a": 7.174, "c": 18.857}, "sites": [["Tl", "6c", 0, 0, 0.2096], ["Pt", "3a", 0, 0, 0], ["Pt", "9e", 0.5, 0, 0], ["S", "18h", 0.1635, 0.8365, 0.6045]]}}, "notes_on_the_results": {"notes": ["Through its 3 S, Tl shares a face with 1 Pt, and corners with 6 Pt. Through its 6 S, Pt1 shares faces with 2 Tl, and edges with 6 Pt. Through its 4 S, Pt2 shares edges with 2 Pt, and corners with 4 Tl and 4 Pt (Pt–S–Pt 98°).", "The crystal lies 6 meV per atom above another structure of this formula, one from the Materials Project in space group P-3m1. That structure has a formation energy of −0.526 eV per atom and 21.2 Å³ per atom, and is listed with 12 atoms in its primitive cell. On its own mesh of k-points, that structure's gap is 0.9 eV in r²SCAN+rVV10 (a full calculation, which looks between those k-points, may find it up to 1 eV narrower, or closed). The Materials Project or the COD lists a sample in that space group.", "No moments survive from a start with parallel spins.", "The band gap is indirect, from the zone-boundary point k = (0, 0, 1.5) to the zone-boundary point k = (0, 0.5, 1). The least direct gap lies at the zone-boundary point k = (0, 0, 1.5). Here k is in the reciprocal axes of the conventional cell."], "on_the_method": {"known_error": "On compounds with a large volume per atom in our tests, it missed measured formation enthalpies by 0.06 eV per atom and volumes by 1.7% on average. Its competing phases and elements may have used any of our builds. Put on one zero, their energies agreed within 0.13 meV per atom in nine of ten, but about one magnetic run in fifty ended in another state."}}, "run_times": {"relaxation_and_ground_state": ["The learned potential PET-MAD, first guess at the structure, which DFT may not use (12 atoms): 10 s on 4 vCPUs (AMD EPYC).", "Our DFT code, r²SCAN+rVV10 single point, 2 runs (12 atoms): 11 s (3×3×3 k-mesh) and 17 s (50 k-points, spin-polarised) on 4 vCPUs (Intel Xeon).", "Our DFT code, r²SCAN+rVV10 relaxation (12 atoms, 50 k-points, 6 steps): 27 s on 4 vCPUs (Intel Xeon).", "Our DFT code, r²SCAN+rVV10 relaxation (12 atoms, 162 k-points, 2 steps): 6 s on 16 vCPUs (Intel Xeon).", "Our DFT code, r²SCAN+rVV10 single point with band energies, 3 runs (12 atoms, 50 k-points): from 11 s (bands at 11 k-points) to 25 s (bands at 32 k-points) on 4 vCPUs (Intel Xeon), summing to 49 s.", "Our DFT code, r²SCAN+rVV10+SOC single point with band energies, 2 runs (12 atoms, 3×3×3 k-mesh): 10 s (with a search for the band edges over many further k-points) and 11 s (bands at 8 k-points) on 16 vCPUs (Intel Xeon).", "Together these used 15 vCPU-minutes."]}}